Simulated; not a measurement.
{"formula": "MgCuAs", "space_group": "P4/nmm", "property": "effective masses", "method": {"name": "r²SCAN without spin–orbit coupling or phonons, as the bare bands' conductivity masses, averaged over each edge's carriers at 300 K", "program": "The DFT code and BoltzTraP2 26.3.1", "known_error": "In our tests against HSE06 with spin–orbit coupling, r²SCAN's mean masses were 8% off for the electrons of 12 semiconductors and 13% off for the holes of nine, which were mostly too light."}, "notes": ["A carrier's mass is the harmonic mean over directions.", "The distance to the next band is the least at one k-point, among the states within 0.1 eV of the edge.", "Spin–orbit coupling splits a degenerate valence top, and can make the holes' density-of-states mass lighter.", "The remaining notes are on the crystal's structure and ground state.", "A real form can lie above another if it is made at high pressure or temperature. DFT can also misrank two forms, as r²SCAN puts rutile above anatase, and hcp Co above bcc."], "caution": "Some of these results are doubtful; see the notes after them.", "values": {"electron_mass_mₑ": 0.4, "electron_masses_by_direction_mₑ": {"in the ab plane": 0.43, "along c": 0.34}, "electron_density_of_states_mass_mₑ": 0.92, "effective_density_of_conduction_states_at_300_K_per_cm3": 2.2e+19, "conduction_bottom_at": "Γ", "distance_to_the_next_conduction_band_eV": 0.0, "hole_mass_mₑ": 0.22, "hole_masses_by_direction_mₑ": {"in the ab plane": 0.18, "along c": 0.4}, "hole_density_of_states_mass_mₑ": 0.89, "effective_density_of_valence_states_at_300_K_per_cm3": 2.1e+19, "valence_top_at": "Γ", "distance_to_the_next_valence_band_eV": 0.0}, "structure": {"origin_choice": 2, "cell": {"a": 3.961, "c": 6.265}, "sites": [["Mg", "2c", 0.25, 0.25, 0.321], ["Cu", "2a", 0.75, 0.25, 0], ["As", "2c", 0.25, 0.25, 0.7466]], "relaxed_in": "r²SCAN", "starting_structure": "a calculated one from the Materials Project"}, "ground_state": {"method": "r²SCAN", "program": "dft", "energy_above_hull_meV_per_atom": 22, "magnetic_order": "none"}, "notes_on_the_results": {"notes": ["Two bands meet at the valence top.", "HSE06 puts the conduction bottom at M, so the electrons' masses may differ from these.", "The remaining notes are on the crystal's structure and ground state.", "Another structure of this formula, in space group Pnma, lies 7 meV per atom below the crystal.", "In r²SCAN, a gap as narrow as this crystal's is often half the real one, or less."]}, "run_times": {"this_property": ["r²SCAN single point with band energies, 6 runs (6 atoms, 216 k-points): from 14 s (bands at 65 k-points) to 34 s (bands at 320 k-points) on 4 vCPUs, summing to 2.4 min.", "BoltzTraP2, band interpolation and Boltzmann transport (6 atoms, 4 bands, 737 irreducible k-points): 27 s on 4 vCPUs (Intel Xeon).", "Together these used 11 vCPU-minutes."]}}